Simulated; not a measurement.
{"material": "amorphous Ge₄₇Ga₁₉Se₃₄", "nominal_atomic_percent": {"Ga": 19.0, "Ge": 47.0, "Se": 34.0}, "how_its_cells_were_made": "A learned potential (a NEP) cooled 6 melts of about 100 atoms (starting temperature 1200 K) at 0.7 K/ps, under 0.3 GPa, and another, PET-MAD, annealed them. VASP, in r²SCAN+rVV10 without spin, then relaxed each glass's atoms and volume at 0 K. The melts were cooled under a load, which was chosen to bring six trial glasses near their measured densities. So fast a quench leaves more disorder than a real glass has, and the composition may really crystallise or unmix.", "cell": "Number 2 of 6. One cell's values scatter about the glass's.", "atoms_in_the_cell": {"Ga": 20, "Ge": 48, "Se": 35}, "structure": {"method": "A learned potential's quench, last relaxed in r²SCAN+rVV10 by our DFT code.", "cubic_cell_side_angstrom": 13.702, "positions_angstrom": {"Ga": [[1.18, 11.82, 13.26], [6.13, 6.97, 11.73], [6.46, 1.29, 9.72], [1.03, 8.16, 0.71], [10.81, 3.62, 7.04], [6.74, 0.04, 0.08], [4.62, 0.89, 7.19], [1.69, 1.62, 12.49], [10.37, 12.97, 1.99], [7.83, 9.35, 7.66], [9.31, 10.58, 4.07], [1.79, 11.72, 3.58], [10.76, 8.65, 1.01], [1.0, 0.03, 2.5], [10.2, 0.81, 9.3], [10.29, 6.39, 9.17], [8.81, 3.75, 12.16], [6.2, 7.93, 4.04], [2.29, 2.1, 8.95], [6.72, 9.44, 0.81]], "Ge": [[0.11, 4.9, 11.7], [6.07, 1.87, 1.55], [4.85, 5.89, 1.47], [1.57, 3.23, 5.4], [2.85, 5.58, 2.87], [5.17, 3.0, 8.48], [12.07, 6.08, 12.8], [4.84, 11.73, 11.86], [5.02, 7.84, 0.01], [6.1, 10.92, 8.52], [8.49, 7.61, 11.65], [3.04, 7.81, 10.23], [11.85, 2.71, 0.84], [13.45, 13.25, 10.16], [3.16, 12.82, 6.42], [13.1, 2.59, 12.32], [13.66, 6.72, 6.2], [2.86, 8.49, 12.71], [10.29, 6.87, 4.6], [0.45, 6.49, 2.66], [0.68, 13.08, 6.17], [9.44, 2.4, 0.45], [12.27, 1.7, 10.17], [3.33, 4.95, 5.27], [3.47, 3.94, 9.93], [1.96, 9.97, 9.27], [2.35, 5.88, 8.95], [4.49, 1.15, 3.47], [5.57, 4.13, 6.25], [11.32, 11.65, 7.44], [2.59, 10.73, 11.6], [0.17, 11.7, 8.23], [7.83, 5.38, 5.67], [0.1, 5.13, 9.28], [12.87, 3.12, 8.28], [0.81, 1.7, 7.13], [10.09, 5.74, 11.52], [3.77, 10.74, 7.69], [2.43, 6.79, 6.67], [13.52, 4.83, 4.66], [12.38, 0.67, 2.18], [2.14, 1.92, 3.47], [2.1, 5.74, 12.93], [10.72, 13.57, 5.71], [5.07, 3.75, 0.21], [3.26, 9.01, 5.96], [3.19, 3.58, 12.35], [12.38, 5.17, 1.34]], "Se": [[11.15, 10.56, 2.5], [3.94, 8.57, 3.71], [9.32, 8.62, 9.53], [6.65, 13.25, 7.97], [9.94, 12.14, 9.31], [8.88, 4.83, 7.99], [12.55, 7.07, 8.44], [6.52, 4.49, 12.0], [8.18, 2.61, 2.47], [11.07, 4.43, 4.71], [2.44, 0.02, 0.47], [5.55, 11.62, 0.51], [5.97, 1.85, 5.29], [12.46, 8.15, 4.72], [8.55, 1.71, 10.76], [8.97, 13.01, 4.08], [6.71, 10.74, 10.84], [9.21, 13.6, 13.6], [5.3, 0.46, 11.77], [1.21, 10.09, 5.27], [6.84, 6.0, 2.81], [5.34, 7.36, 9.53], [9.89, 9.81, 6.32], [12.17, 1.32, 4.52], [2.14, 0.16, 10.45], [10.33, 6.47, 2.05], [12.53, 8.46, 13.04], [6.65, 7.54, 6.39], [0.9, 10.47, 1.56], [2.27, 3.46, 1.69], [12.77, 12.51, 12.36], [7.15, 10.02, 3.21], [4.26, 12.42, 4.19], [9.49, 1.53, 7.0], [8.9, 9.42, 13.29]]}}, "density": {"method": "The volume that VASP's r²SCAN+rVV10 gave after the learned potential's quench.", "known_error": "It was about 4% under the measured density in 32 chalcogenide glasses and films.", "g_per_cm3": 4.93}, "thermal_conductivity": {"method": "Calculated by the harmonic theory of Allen and Feldman, in r²SCAN+rVV10 without spin, by our plane-wave PAW DFT code. That relaxed the cell's atoms again at its volume, to 0.003 eV/Å, and found its force constants by perturbation theory, at 420 eV and Γ. They were interpolated to 4×4×4 wavevectors. The long-ranged forces of the Born charges are left out in this cell, where the filled and empty levels at that k-point, which may be a defect's, lie within 0.5 eV, and the levels there are smeared by 0.05 eV. A mode's diffusivity sums its couplings to the others by the heat flux, and we gave that sum's delta function a Gaussian's standard deviation of 0.5 meV, which is four spacings of the lower half of the modes. The modes have Bose–Einstein statistics, and the structure is frozen at every temperature. Anharmonicity, the long free paths of sound waves, any electrons' heat and a film's interfaces are left out.", "known_error": "It usually reads low, and it failed its check on changes. For about 35 chalcogenide glasses and films at room temperature, it gave a median of about 0.75 of the measured value, and 0.6 to 1.15 for eight in ten. Most bulk selenides read about 0.7, as did Ge₂Sb₂Te₅, the best-measured film, while one laboratory's films and two Te-rich glasses mostly read high. It followed the changes among bulk Ge–Ga–Se glasses, but among like tellurides it did worse than assuming none. Other temperatures are unchecked, and many such glasses soften or crystallise below 600 K.", "cautions": ["Some of these results are doubtful; see the notes after them."], "at_300_k_w_per_m_k": 0.279, "along_x_y_and_z_at_300_k_w_per_m_k": [0.248, 0.281, 0.309], "by_temperature_w_per_m_k": {"100 K": 0.237, "150 K": 0.261, "200 K": 0.271, "250 K": 0.276, "300 K": 0.279, "400 K": 0.282, "500 K": 0.284, "600 K": 0.285}, "notes_on_the_results": {"cautions": ["In this cell, some interpolated modes away from Γ are imaginary, and are left out."]}}, "run_times": ["r²SCAN+rVV10 relaxation, perturbation theory and Allen–Feldman sums in our DFT code (103 atoms): 4,514 s on 16 vCPUs (AMD EPYC)."]}